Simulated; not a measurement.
{"material": "V₃Rh on diamond(110)", "family": "contacts to diamond", "design": {"semiconductor": "diamond", "face": "(110)", "contact": "V3Rh", "termination": null}, "name": "V₃Rh on diamond(110)", "semiconductor": "diamond", "semiconductor_face": "(110)", "contact": "V3Rh", "contact_structure": "relaxed from COD 1538188", "contact_space_group": "Pm-3n", "spin": "none, so any magnetic order is left out", "terminating_element": null, "segregated_element": null, "method": "Periodic cells of alternating semiconductor and contact, each with two interfaces and its own orientation of the contact, which takes the strain. The learned potential PET-MAD chose each cell's endings and arrangement. Our DFT code then relaxed all but the semiconductor's middle in r²SCAN (PAW, 480 eV). A barrier joins r²SCAN's Fermi level to the bulk's HSE06 band edges through the electrostatic potential in that middle, with spin–orbit coupling in the valence edge. It and the interface energy are means of the cell's two interfaces. The interface energy is against the bulk semiconductor and the strained contact, whose strain energy is the learned potential's, at the chemical potentials given, which are in the middle of any range that is left free, and against the pure element for any added atoms. That with no reservoir has each cell at the potentials that favour it least, of those that the two crystals allow. A relaxation has settled once its forces are under 0.12 eV/Å and the next step promises under 0.03 eV, or once they are under 0.35 eV/Å and two steps have gained under 0.03 eV.", "check_against_measurements": {"summary": "This method failed its comparison with measurements on such contacts. Against published hole barriers of 38 contacts on bare or terminated diamond, it was 0.62 eV off (root mean square), and 0.31 eV too high on average. The difference between two contacts or terminations was 0.66 eV off, which ties with the 0.67 eV of predicting none. Compounds and interface energies are unchecked. That comparison came before terminated faces were made to keep their order, and a rerun of most of those cases was no better. The calculated gap is 5.30 eV, against a measured 5.47 (as quoted by Baumann and Nemanich, Journal of Applied Physics 83, 2072, 1998). So these values are this method's, and aren't known to be a real contact's.", "properties": {}}, "notes": ["every interface is clean and at 0 K; the search lets the outer 3 to 4 Å of each crystal mix, which for a reactive metal can take up most or all of the contact, as that may be only 11 Å thick", "the search is short and can miss the lowest arrangement, and the barriers have no image lowering or band bending", "the k-mesh is shifted to leave out the zone's centre, so states at a band's very edge aren't sampled; a negative barrier means that the Fermi level lies in the band, and its size is rough", "VASP supplied the band edges' small steps from the k-mesh to the true extrema, and the spin–orbit shift"], "electron_barrier_eV": 4.2, "hole_barrier_eV": 1.1, "hse06_band_gap_eV": 5.3, "interface_energy_J_per_m2": 3.34, "interface_energy_with_no_reservoir_J_per_m2": 3.5, "values_are": "means over the cells", "cells_without_a_result": 0, "barrier_standard_error_eV": 0.1, "barrier_standard_error_is": "from the 0.14 eV by which such a contact's cells usually scatter", "chemical_potentials_against_the_elements_eV": {"C": 0.0, "V": -0.24, "Rh": -0.73}, "cells": [{"contact_face": "(210)", "contact_strains_percent": [6.1, 0.7], "area_angstrom2": 53.8, "formula": "C158Rh11V36", "electron_barrier_eV": 4.1, "hole_barrier_eV": 1.2, "interface_energy_J_per_m2": 3.45, "k_mesh": [6, 4, 1], "largest_force_eV_per_angstrom": 0.333, "relaxation_settled": true, "thickest_mixed_layer_angstrom": 0.0, "contact_atoms": 47, "contact_atoms_over_3.6_angstrom_from_the_semiconductors": 27, "structure_from_the_learned_potential": {"lattice_angstrom": [[5.035, 0.0, 0.0], [0.0, 10.682, 0.0], [1.344, 2.667, 29.08]], "species": ["V", "Rh", "V", "V", "V", "V", "V", "Rh", "V", "Rh", "V", "V", "V", "V", "V", "C", "C", "C", "C", "C", "C", "C", "C", "C", "C", "C", "C", "C", "C", "C", "C", "C", "C", "C", "C", "C", "C", "C", "C", "C", "C", "C", "C", "C", "C", "C", "C", "C", "C", "C", "C", "C", "C", "C", "C", "C", "C", "C", "C", "C", "C", "C", "C", "C", "C", "C", "C", "C", "C", "C", "C", "C", "C", "C", "C", "C", "C", "C", "C", "C", "C", "C", "C", "C", "C", "C", "C", "C", "C", "C", "C", "C", "C", "C", "C", "C", "C", "C", "C", "C", "C", "C", "C", "C", "C", "C", "C", "C", "C", "C", "C", "C", "C", "C", "C", "C", "C", "C", "C", "C", "C", "C", "C", "C", "C", "C", "C", "C", "C", "C", "C", "C", "C", "C", "C", "C", "C", "C", "C", "C", "C", "C", "C", "C", "C", "C", "C", "C", "C", "C", "C", "C", "C", "C", "C", "C", "C", "C", "C", "C", "C", "C", "C", "C", "C", "C", "C", "C", "C", "C", "C", "C", "C", "V", "V", "V", "V", "V", "V", "Rh", "Rh", "V", "V", "Rh", "V", "V", "V", "V", "Rh", "V", "V", "V", "V", "Rh", "V", "V", "Rh", "V", "V", "V", "V", "Rh", "V", "V", "Rh"], "cartesian_positions_angstrom": [[2.519, 7.728, -12.515], [0.001, 6.668, -12.026], [1.293, 1.377, -12.037], [3.75, 1.382, -12.034], [0.004, 9.378, -11.947], [0.006, 4.027, -11.931], [2.52, 5.671, -11.552], [2.524, 9.811, -10.867], [2.524, 3.895, -10.115], [5.04, 2.535, -10.058], [1.298, 7.656, -9.986], [3.74, 7.661, -9.984], [0.001, 10.65, -9.977], [0.002, 5.174, -9.819], [2.522, 1.451, -9.727], [1.266, 4.395, -8.201], [3.772, 4.402, -8.196], [5.034, 3.575, -8.19], [5.036, 7.162, -8.193], [2.519, 7.224, -8.168], [2.521, 3.544, -8.141], [3.771, 0.825, -8.122], [1.261, 0.83, -8.121], [1.253, 8.008, -8.082], [3.784, 8.009, -8.082], [2.514, 0.043, -8.079], [5.034, 0.012, -8.044], [1.269, 5.342, -6.97], [2.517, 6.216, -6.98], [3.772, 5.351, -6.965], [0.006, 6.208, -6.967], [5.033, 2.651, -6.946], [2.517, 2.652, -6.921], [2.514, 9.764, -6.926], [1.254, 1.795, -6.915], [3.778, 1.794, -6.92], [1.245, 8.921, -6.899], [3.78, 8.92, -6.899], [5.03, 9.784, -6.874], [1.266, 4.458, -5.681], [3.773, 4.449, -5.685], [5.042, 3.568, -5.68], [2.516, 7.116, -5.682], [5.031, 7.111, -5.677], [2.515, 3.563, -5.669], [1.254, 8.001, -5.66], [1.261, 0.897, -5.648], [3.775, 8.005, -5.658], [2.517, 0.004, -5.655], [3.775, 0.893, -5.657], [5.037, 0.005, -5.637], [3.772, 5.335, -4.414], [2.516, 6.229, -4.416], [1.26, 5.338, -4.412], [-0.002, 2.673, -4.405], [5.034, 6.222, -4.412], [2.521, 2.677, -4.406], [1.262, 1.789, -4.398], [1.253, 8.891, -4.4], [2.513, 9.786, -4.404], [3.779, 8.899, -4.397], [3.775, 1.782, -4.404], [5.038, 9.797, -4.392], [0.0, 7.121, -3.147], [3.777, 4.451, -3.147], [0.0, 0.0, -3.147], [3.777, 8.011, -3.147], [0.0, 3.561, -3.147], [3.777, 0.89, -3.147], [2.518, 7.121, -3.147], [1.259, 4.451, -3.147], [2.518, 0.0, -3.147], [1.259, 8.011, -3.147], [2.518, 3.561, -3.147], [1.259, 0.89, -3.147], [1.259, 8.902, -1.888], [0.0, 6.231, -1.888], [1.259, 1.78, -1.888], [0.0, 9.792, -1.888], [1.259, 5.341, -1.888], [0.0, 2.67, -1.888], [3.777, 8.902, -1.888], [2.518, 6.231, -1.888], [3.777, 1.78, -1.888], [2.518, 9.792, -1.888], [3.777, 5.341, -1.888], [2.518, 2.67, -1.888], [2.518, 0.0, -0.629], [1.259, 8.011, -0.629], [2.518, 3.561, -0.629], [1.259, 0.89, -0.629], [2.518, 7.121, -0.629], [1.259, 4.451, -0.629], [0.0, 0.0, -0.629], [3.777, 8.011, -0.629], [0.0, 3.561, -0.629], [3.777, 0.89, -0.629], [0.0, 7.121, -0.629], [3.777, 4.451, -0.629], [3.777, 1.78, 0.629], [2.518, 9.792, 0.629], [3.777, 5.341, 0.629], [2.518, 2.67, 0.629], [3.777, 8.902, 0.629], [2.518, 6.231, 0.629], [1.259, 1.78, 0.629], [0.0, 9.792, 0.629], [1.259, 5.341, 0.629], [0.0, 2.67, 0.629], [1.259, 8.902, 0.629], [0.0, 6.231, 0.629], [0.0, 3.561, 1.888], [3.777, 0.89, 1.888], [0.0, 7.121, 1.888], [3.777, 4.451, 1.888], [0.0, 0.0, 1.888], [3.777, 8.011, 1.888], [2.518, 3.561, 1.888], [1.259, 0.89, 1.888], [2.518, 7.121, 1.888], [1.259, 4.451, 1.888], [2.518, 0.0, 1.888], [1.259, 8.011, 1.888], [1.259, 5.341, 3.147], [0.0, 2.67, 3.147], [1.259, 8.902, 3.147], [0.0, 6.231, 3.147], [1.259, 1.78, 3.147], [0.0, 9.792, 3.147], [3.777, 5.341, 3.147], [2.518, 2.67, 3.147], [3.777, 8.902, 3.147], [2.518, 6.231, 3.147], [3.777, 1.78, 3.147], [2.518, 9.792, 3.147], [1.265, 8.01, 4.386], [2.518, 7.115, 4.393], [0.005, 0.003, 4.395], [5.046, 7.121, 4.398], [2.522, 0.004, 4.396], [3.78, 8.002, 4.403], [3.78, 4.444, 4.41], [2.517, 3.557, 4.416], [1.258, 4.451, 4.412], [0.004, 3.556, 4.416], [1.263, 0.894, 4.408], [3.782, 0.886, 4.42], [1.265, 8.908, 5.643], [3.781, 8.91, 5.643], [5.037, 9.781, 5.65], [2.525, 9.781, 5.647], [2.513, 6.227, 5.658], [3.783, 5.362, 5.665], [5.048, 6.237, 5.673], [3.79, 1.794, 5.685], [1.263, 5.353, 5.686], [2.536, 2.655, 5.691], [1.267, 1.793, 5.695], [5.04, 2.659, 5.702], [2.51, 0.01, 6.823], [1.261, 7.982, 6.825], [0.018, -0.001, 6.844], [2.512, 7.136, 6.856], [3.794, 4.454, 6.897], [1.273, 4.407, 6.905], [3.759, 8.024, 6.919], [5.049, 7.171, 6.911], [2.535, 3.602, 6.916], [5.052, 3.599, 6.925], [1.265, 0.821, 6.952], [3.776, 0.837, 6.981], [3.524, 8.785, 8.185], [3.688, 1.533, 8.358], [3.789, 6.307, 8.432], [1.458, 2.4, 8.562], [1.549, 7.72, 8.742], [3.826, 3.706, 8.786], [2.52, 10.359, 8.82], [4.995, 10.403, 8.815], [1.296, 5.085, 8.934], [4.081, 8.262, 10.037], [3.845, 1.792, 10.312], [1.355, 3.416, 10.725], [1.295, 0.818, 10.855], [2.654, 6.088, 10.852], [0.076, 6.084, 10.861], [1.41, 8.815, 10.935], [3.832, 10.447, 11.43], [3.86, 3.98, 11.795], [3.831, 8.25, 12.526], [1.345, 4.488, 12.885], [0.08, 1.875, 12.924], [2.592, 1.87, 12.926], [1.341, 7.177, 12.942], [1.342, 9.879, 12.939], [3.867, 6.122, 13.475], [3.857, 10.45, 14.002], [3.864, 4.003, 14.437], [1.343, 0.299, 15.043], [0.098, 8.281, 15.014], [2.599, 8.282, 15.014], [1.343, 2.948, 15.004], [1.349, 5.646, 15.025], [3.862, 1.908, 15.605], [3.866, 6.151, 16.084]]}, "structure_relaxed_in_r2scan": {"lattice_angstrom": [[5.035, 0.0, 0.0], [0.0, 10.682, 0.0], [1.308, 2.537, 29.019]], "species": ["V", "Rh", "V", "V", "V", "V", "V", "Rh", "V", "Rh", "V", "V", "V", "V", "V", "C", "C", "C", "C", "C", "C", "C", "C", "C", "C", "C", "C", "C", "C", "C", "C", "C", "C", "C", "C", "C", "C", "C", "C", "C", "C", "C", "C", "C", "C", "C", "C", "C", "C", "C", "C", "C", "C", "C", "C", "C", "C", "C", "C", "C", "C", "C", "C", "C", "C", "C", "C", "C", "C", "C", "C", "C", "C", "C", "C", "C", "C", "C", "C", "C", "C", "C", "C", "C", "C", "C", "C", "C", "C", "C", "C", "C", "C", "C", "C", "C", "C", "C", "C", "C", "C", "C", "C", "C", "C", "C", "C", "C", "C", "C", "C", "C", "C", "C", "C", "C", "C", "C", "C", "C", "C", "C", "C", "C", "C", "C", "C", "C", "C", "C", "C", "C", "C", "C", "C", "C", "C", "C", "C", "C", "C", "C", "C", "C", "C", "C", "C", "C", "C", "C", "C", "C", "C", "C", "C", "C", "C", "C", "C", "C", "C", "C", "C", "C", "C", "C", "C", "C", "C", "C", "C", "C", "C", "V", "V", "V", "V", "V", "V", "Rh", "Rh", "V", "V", "Rh", "V", "V", "V", "V", "Rh", "V", "V", "V", "V", "Rh", "V", "V", "Rh", "V", "V", "V", "V", "Rh", "V", "V", "Rh"], "cartesian_positions_angstrom": [[2.518, 7.829, -12.477], [0.001, 6.774, -11.988], [1.286, 1.511, -12.012], [3.744, 1.512, -12.015], [-0.001, 9.478, -11.956], [-0.002, 4.14, -11.915], [2.517, 5.744, -11.497], [2.52, 9.932, -10.826], [2.518, 3.969, -10.125], [5.033, 2.63, -10.05], [1.3, 7.809, -9.977], [3.732, 7.807, -9.977], [-0.003, 10.83, -9.976], [-0.003, 5.27, -9.727], [2.513, 1.535, -9.666], [1.266, 4.412, -8.191], [3.766, 4.41, -8.191], [5.034, 3.591, -8.187], [5.034, 7.151, -8.196], [2.516, 7.22, -8.156], [2.515, 3.54, -8.156], [3.78, 0.83, -8.131], [1.25, 0.834, -8.13], [1.255, 8.01, -8.067], [3.777, 8.009, -8.066], [2.513, 0.021, -8.142], [5.034, -0.013, -8.064], [1.266, 5.343, -6.963], [2.517, 6.214, -6.983], [3.767, 5.341, -6.962], [-0.002, 6.207, -6.967], [5.029, 2.659, -6.94], [2.517, 2.65, -6.935], [2.519, 9.776, -6.931], [1.249, 1.788, -6.928], [3.779, 1.782, -6.929], [1.251, 8.921, -6.902], [3.782, 8.916, -6.898], [5.033, 9.779, -6.884], [1.264, 4.444, -5.684], [3.77, 4.448, -5.677], [5.034, 3.563, -5.675], [2.518, 7.11, -5.676], [5.045, 7.108, -5.678], [2.518, 3.554, -5.672], [1.264, 8.006, -5.658], [1.251, 0.89, -5.659], [3.781, 7.993, -5.66], [2.517, 0.009, -5.66], [3.784, 0.886, -5.658], [5.036, -0.006, -5.638], [3.78, 5.341, -4.412], [2.517, 6.222, -4.413], [1.26, 5.333, -4.418], [-0.001, 2.666, -4.406], [5.041, 6.226, -4.413], [2.519, 2.672, -4.405], [1.263, 1.782, -4.407], [1.26, 8.896, -4.401], [2.522, 9.784, -4.404], [3.778, 8.889, -4.407], [3.772, 1.779, -4.407], [5.034, 9.785, -4.392], [0.0, 7.121, -3.147], [3.777, 4.451, -3.147], [0.0, 0.0, -3.147], [3.777, 8.011, -3.147], [0.0, 3.561, -3.147], [3.777, 0.89, -3.147], [2.518, 7.121, -3.147], [1.259, 4.451, -3.147], [2.518, 0.0, -3.147], [1.259, 8.011, -3.147], [2.518, 3.561, -3.147], [1.259, 0.89, -3.147], [1.259, 8.902, -1.888], [0.0, 6.231, -1.888], [1.259, 1.78, -1.888], [0.0, 9.792, -1.888], [1.259, 5.341, -1.888], [0.0, 2.67, -1.888], [3.777, 8.902, -1.888], [2.518, 6.231, -1.888], [3.777, 1.78, -1.888], [2.518, 9.792, -1.888], [3.777, 5.341, -1.888], [2.518, 2.67, -1.888], [2.518, 0.0, -0.629], [1.259, 8.011, -0.629], [2.518, 3.561, -0.629], [1.259, 0.89, -0.629], [2.518, 7.121, -0.629], [1.259, 4.451, -0.629], [0.0, 0.0, -0.629], [3.777, 8.011, -0.629], [0.0, 3.561, -0.629], [3.777, 0.89, -0.629], [0.0, 7.121, -0.629], [3.777, 4.451, -0.629], [3.777, 1.78, 0.629], [2.518, 9.792, 0.629], [3.777, 5.341, 0.629], [2.518, 2.67, 0.629], [3.777, 8.902, 0.629], [2.518, 6.231, 0.629], [1.259, 1.78, 0.629], [0.0, 9.792, 0.629], [1.259, 5.341, 0.629], [0.0, 2.67, 0.629], [1.259, 8.902, 0.629], [0.0, 6.231, 0.629], [0.0, 3.561, 1.888], [3.777, 0.89, 1.888], [0.0, 7.121, 1.888], [3.777, 4.451, 1.888], [0.0, 0.0, 1.888], [3.777, 8.011, 1.888], [2.518, 3.561, 1.888], [1.259, 0.89, 1.888], [2.518, 7.121, 1.888], [1.259, 4.451, 1.888], [2.518, 0.0, 1.888], [1.259, 8.011, 1.888], [1.259, 5.341, 3.147], [0.0, 2.67, 3.147], [1.259, 8.902, 3.147], [0.0, 6.231, 3.147], [1.259, 1.78, 3.147], [0.0, 9.792, 3.147], [3.777, 5.341, 3.147], [2.518, 2.67, 3.147], [3.777, 8.902, 3.147], [2.518, 6.231, 3.147], [3.777, 1.78, 3.147], [2.518, 9.792, 3.147], [1.258, 8.01, 4.398], [2.515, 7.12, 4.399], [0.001, -0.001, 4.399], [5.038, 7.122, 4.402], [2.517, 0.004, 4.394], [3.777, 8.005, 4.399], [3.78, 4.447, 4.413], [2.52, 3.56, 4.416], [1.26, 4.45, 4.419], [0.003, 3.56, 4.415], [1.257, 0.886, 4.415], [3.779, 0.888, 4.415], [1.262, 8.917, 5.653], [3.775, 8.915, 5.628], [5.032, 9.783, 5.656], [2.519, 9.787, 5.648], [2.516, 6.225, 5.668], [3.78, 5.357, 5.676], [5.035, 6.238, 5.68], [3.778, 1.792, 5.68], [1.258, 5.362, 5.685], [2.522, 2.653, 5.694], [1.258, 1.786, 5.683], [5.033, 2.652, 5.695], [2.504, 0.012, 6.832], [1.248, 8.006, 6.85], [0.002, 0.008, 6.844], [2.517, 7.15, 6.864], [3.781, 4.439, 6.893], [1.261, 4.418, 6.903], [3.757, 8.041, 6.9], [5.046, 7.171, 6.9], [2.512, 3.589, 6.912], [5.049, 3.583, 6.912], [1.256, 0.828, 6.957], [3.762, 0.861, 6.954], [3.567, 8.863, 8.14], [3.707, 1.513, 8.355], [3.813, 6.304, 8.391], [1.363, 2.409, 8.546], [1.522, 7.676, 8.761], [3.8, 3.722, 8.77], [2.489, 10.349, 8.822], [4.948, 10.38, 8.813], [1.273, 5.096, 8.896], [3.989, 8.228, 10.006], [3.791, 1.768, 10.277], [1.293, 3.429, 10.715], [1.266, 0.789, 10.867], [2.6, 6.029, 10.848], [0.023, 6.054, 10.845], [1.367, 8.768, 10.904], [3.814, 10.396, 11.406], [3.802, 3.926, 11.801], [3.797, 8.198, 12.52], [1.288, 4.476, 12.841], [0.032, 1.854, 12.913], [2.548, 1.855, 12.914], [1.31, 7.141, 12.933], [1.305, 9.861, 12.937], [3.822, 6.076, 13.441], [3.825, 10.414, 13.965], [3.828, 3.964, 14.43], [1.311, 0.249, 14.994], [0.068, 8.257, 14.995], [2.572, 8.26, 14.997], [1.308, 2.914, 14.992], [1.302, 5.596, 15.017], [3.826, 1.867, 15.558], [3.823, 6.137, 16.034]]}}, {"contact_face": "(110)", "contact_strains_percent": [6.1, 6.1], "area_angstrom2": 35.9, "formula": "C102Rh8V28", "electron_barrier_eV": 4.29, "hole_barrier_eV": 1.0, "interface_energy_J_per_m2": 3.24, "k_mesh": [6, 4, 1], "largest_force_eV_per_angstrom": 0.292, "relaxation_settled": true, "thickest_mixed_layer_angstrom": 0.0, "contact_atoms": 36, "contact_atoms_over_3.6_angstrom_from_the_semiconductors": 24, "structure_from_the_learned_potential": {"lattice_angstrom": [[5.035, 0.0, 0.0], [0.0, 7.121, 0.0], [0.193, 2.732, 30.596]], "species": ["V", "V", "V", "V", "Rh", "Rh", "V", "V", "V", "V", "C", "C", "C", "C", "C", "C", "C", "C", "C", "C", "C", "C", "C", "C", "C", "C", "C", "C", "C", "C", "C", "C", "C", "C", "C", "C", "C", "C", "C", "C", "C", "C", "C", "C", "C", "C", "C", "C", "C", "C", "C", "C", "C", "C", "C", "C", "C", "C", "C", "C", "C", "C", "C", "C", "C", "C", "C", "C", "C", "C", "C", "C", "C", "C", "C", "C", "C", "C", "C", "C", "C", "C", "C", "C", "C", "C", "C", "C", "C", "C", "C", "C", "C", "C", "C", "C", "C", "C", "C", "C", "C", "C", "C", "C", "C", "C", "C", "C", "C", "C", "C", "C", "V", "V", "V", "V", "V", "V", "Rh", "Rh", "V", "V", "V", "V", "V", "V", "Rh", "Rh", "V", "V", "V", "V", "V", "V", "Rh", "Rh", "V", "V"], "cartesian_positions_angstrom": [[3.783, 6.856, -11.244], [1.269, 6.855, -11.242], [5.04, 4.191, -10.619], [2.525, 2.339, -10.497], [2.522, 5.131, -9.809], [5.044, 1.42, -9.751], [5.038, 5.794, -8.759], [2.529, 0.702, -8.628], [3.785, 3.35, -8.44], [1.269, 3.348, -8.439], [2.528, 6.209, -6.982], [3.793, 5.345, -6.954], [1.256, 5.35, -6.95], [3.756, 1.811, -6.932], [1.291, 1.807, -6.928], [5.043, 2.64, -6.885], [2.522, 2.677, -6.846], [5.04, 6.175, -6.839], [3.775, 0.879, -5.711], [1.267, 0.88, -5.695], [2.522, 7.115, -5.7], [0.002, 0.019, -5.688], [3.781, 4.442, -5.662], [1.259, 4.436, -5.662], [5.034, 3.549, -5.645], [2.524, 3.578, -5.626], [2.518, 6.232, -4.414], [1.254, 5.351, -4.407], [3.781, 5.352, -4.409], [3.775, 1.768, -4.416], [-0.0, 6.243, -4.408], [1.265, 1.777, -4.405], [0.002, 2.66, -4.395], [2.521, 2.668, -4.395], [0.0, 0.0, -3.147], [3.777, 4.451, -3.147], [0.0, 3.561, -3.147], [3.777, 0.89, -3.147], [2.518, 0.0, -3.147], [1.259, 4.451, -3.147], [2.518, 3.561, -3.147], [1.259, 0.89, -3.147], [1.259, 1.78, -1.888], [0.0, 6.231, -1.888], [1.259, 5.341, -1.888], [0.0, 2.67, -1.888], [3.777, 1.78, -1.888], [2.518, 6.231, -1.888], [3.777, 5.341, -1.888], [2.518, 2.67, -1.888], [2.518, 3.561, -0.629], [1.259, 0.89, -0.629], [2.518, 0.0, -0.629], [1.259, 4.451, -0.629], [0.0, 3.561, -0.629], [3.777, 0.89, -0.629], [0.0, 0.0, -0.629], [3.777, 4.451, -0.629], [3.777, 5.341, 0.629], [2.518, 2.67, 0.629], [3.777, 1.78, 0.629], [2.518, 6.231, 0.629], [1.259, 5.341, 0.629], [0.0, 2.67, 0.629], [1.259, 1.78, 0.629], [0.0, 6.231, 0.629], [0.0, 0.0, 1.888], [3.777, 4.451, 1.888], [0.0, 3.561, 1.888], [3.777, 0.89, 1.888], [2.518, 0.0, 1.888], [1.259, 4.451, 1.888], [2.518, 3.561, 1.888], [1.259, 0.89, 1.888], [1.259, 1.78, 3.147], [0.0, 6.231, 3.147], [1.259, 5.341, 3.147], [0.0, 2.67, 3.147], [3.777, 1.78, 3.147], [2.518, 6.231, 3.147], [3.777, 5.341, 3.147], [2.518, 2.67, 3.147], [-0.001, 0.007, 4.402], [3.779, 4.451, 4.397], [2.519, 0.004, 4.407], [2.522, 3.554, 4.406], [1.259, 0.89, 4.41], [3.775, 0.89, 4.42], [0.004, 3.558, 4.406], [1.264, 4.449, 4.403], [3.775, 5.357, 5.641], [5.036, 6.236, 5.658], [2.522, 6.242, 5.657], [1.258, 5.349, 5.65], [5.037, 2.667, 5.684], [2.525, 2.661, 5.683], [3.78, 1.786, 5.683], [1.262, 1.789, 5.684], [2.516, 3.578, 6.863], [3.778, 4.437, 6.883], [1.273, 4.412, 6.901], [1.263, 0.891, 6.908], [0.018, 0.027, 6.93], [2.513, 0.041, 6.927], [5.034, 3.557, 6.939], [3.763, 0.906, 6.966], [3.796, 5.375, 8.079], [1.319, 5.315, 8.092], [2.548, 6.196, 8.106], [0.058, 6.161, 8.15], [4.812, 2.832, 8.279], [3.837, 1.719, 8.296], [2.93, 3.522, 8.901], [0.716, 1.167, 8.928], [3.883, 6.073, 9.949], [1.428, 5.968, 9.963], [0.298, 3.263, 10.329], [2.856, 1.591, 10.369], [2.713, 4.193, 11.376], [0.272, 0.686, 11.404], [0.163, 5.045, 12.14], [2.748, 6.96, 12.166], [1.468, 2.439, 12.89], [3.992, 2.449, 12.872], [2.709, 5.08, 13.72], [0.186, 6.909, 13.721], [0.197, 4.211, 14.521], [2.715, 0.67, 14.531], [2.717, 3.34, 15.309], [0.199, 1.543, 15.303], [1.459, 5.998, 16.115], [3.978, 5.998, 16.114], [2.716, 1.549, 16.903], [0.2, 3.338, 16.901], [0.198, 0.674, 17.672], [2.717, 4.213, 17.69], [2.716, 6.927, 18.522], [0.201, 5.045, 18.535]]}, "structure_relaxed_in_r2scan": {"lattice_angstrom": [[5.035, 0.0, 0.0], [0.0, 7.121, 0.0], [0.285, 2.717, 30.522]], "species": ["V", "V", "V", "V", "Rh", "Rh", "V", "V", "V", "V", "C", "C", "C", "C", "C", "C", "C", "C", "C", "C", "C", "C", "C", "C", "C", "C", "C", "C", "C", "C", "C", "C", "C", "C", "C", "C", "C", "C", "C", "C", "C", "C", "C", "C", "C", "C", "C", "C", "C", "C", "C", "C", "C", "C", "C", "C", "C", "C", "C", "C", "C", "C", "C", "C", "C", "C", "C", "C", "C", "C", "C", "C", "C", "C", "C", "C", "C", "C", "C", "C", "C", "C", "C", "C", "C", "C", "C", "C", "C", "C", "C", "C", "C", "C", "C", "C", "C", "C", "C", "C", "C", "C", "C", "C", "C", "C", "C", "C", "C", "C", "C", "C", "V", "V", "V", "V", "V", "V", "Rh", "Rh", "V", "V", "V", "V", "V", "V", "Rh", "Rh", "V", "V", "V", "V", "V", "V", "Rh", "Rh", "V", "V"], "cartesian_positions_angstrom": [[3.776, 6.873, -11.174], [1.264, 6.874, -11.176], [5.036, 4.115, -10.545], [2.517, 2.376, -10.448], [2.519, 5.144, -9.726], [5.036, 1.328, -9.599], [5.036, 5.771, -8.758], [2.518, 0.663, -8.641], [3.768, 3.368, -8.39], [1.268, 3.369, -8.389], [2.518, 6.214, -6.959], [3.778, 5.346, -6.945], [1.257, 5.347, -6.945], [3.747, 1.806, -6.936], [1.29, 1.807, -6.937], [5.036, 2.645, -6.867], [2.518, 2.686, -6.823], [5.035, 6.172, -6.844], [3.769, 0.877, -5.693], [1.268, 0.883, -5.692], [2.516, 7.113, -5.696], [0.003, 0.02, -5.701], [3.774, 4.441, -5.669], [1.255, 4.439, -5.671], [5.032, 3.557, -5.647], [2.515, 3.58, -5.625], [2.514, 6.235, -4.415], [1.251, 5.349, -4.415], [3.777, 5.351, -4.412], [3.772, 1.78, -4.411], [-0.003, 6.242, -4.41], [1.254, 1.784, -4.408], [-0.006, 2.669, -4.397], [2.515, 2.672, -4.39], [0.0, 0.0, -3.147], [3.777, 4.451, -3.147], [0.0, 3.561, -3.147], [3.777, 0.89, -3.147], [2.518, 0.0, -3.147], [1.259, 4.451, -3.147], [2.518, 3.561, -3.147], [1.259, 0.89, -3.147], [1.259, 1.78, -1.888], [0.0, 6.231, -1.888], [1.259, 5.341, -1.888], [0.0, 2.67, -1.888], [3.777, 1.78, -1.888], [2.518, 6.231, -1.888], [3.777, 5.341, -1.888], [2.518, 2.67, -1.888], [2.518, 3.561, -0.629], [1.259, 0.89, -0.629], [2.518, 0.0, -0.629], [1.259, 4.451, -0.629], [0.0, 3.561, -0.629], [3.777, 0.89, -0.629], [0.0, 0.0, -0.629], [3.777, 4.451, -0.629], [3.777, 5.341, 0.629], [2.518, 2.67, 0.629], [3.777, 1.78, 0.629], [2.518, 6.231, 0.629], [1.259, 5.341, 0.629], [0.0, 2.67, 0.629], [1.259, 1.78, 0.629], [0.0, 6.231, 0.629], [0.0, 0.0, 1.888], [3.777, 4.451, 1.888], [0.0, 3.561, 1.888], [3.777, 0.89, 1.888], [2.518, 0.0, 1.888], [1.259, 4.451, 1.888], [2.518, 3.561, 1.888], [1.259, 0.89, 1.888], [1.259, 1.78, 3.147], [0.0, 6.231, 3.147], [1.259, 5.341, 3.147], [0.0, 2.67, 3.147], [3.777, 1.78, 3.147], [2.518, 6.231, 3.147], [3.777, 5.341, 3.147], [2.518, 2.67, 3.147], [0.003, 0.003, 4.407], [3.776, 4.444, 4.398], [2.52, -0.0, 4.412], [2.521, 3.551, 4.406], [1.262, 0.889, 4.406], [3.779, 0.888, 4.412], [-0.001, 3.554, 4.413], [1.26, 4.44, 4.399], [3.779, 5.355, 5.633], [5.039, 6.224, 5.653], [2.522, 6.232, 5.664], [1.258, 5.339, 5.644], [5.037, 2.658, 5.683], [2.523, 2.655, 5.685], [3.78, 1.774, 5.684], [1.261, 1.778, 5.688], [2.513, 3.58, 6.862], [3.782, 4.448, 6.877], [1.269, 4.414, 6.902], [1.264, 0.879, 6.909], [0.014, 0.006, 6.922], [2.513, 0.031, 6.942], [5.033, 3.561, 6.928], [3.766, 0.897, 6.966], [3.792, 5.366, 8.087], [1.312, 5.307, 8.101], [2.539, 6.197, 8.121], [0.06, 6.17, 8.156], [4.815, 2.83, 8.261], [3.85, 1.722, 8.27], [2.932, 3.489, 8.868], [0.714, 1.185, 8.897], [3.864, 6.048, 9.95], [1.421, 5.995, 9.974], [0.404, 3.222, 10.351], [2.974, 1.623, 10.403], [2.814, 4.219, 11.362], [0.372, 0.664, 11.417], [0.309, 5.016, 12.129], [2.908, 6.969, 12.157], [1.561, 2.431, 12.902], [4.076, 2.446, 12.874], [2.82, 5.07, 13.74], [0.305, 6.897, 13.745], [0.293, 4.214, 14.519], [2.814, 0.656, 14.531], [2.808, 3.324, 15.297], [0.288, 1.536, 15.287], [1.549, 5.989, 16.119], [4.065, 5.993, 16.124], [2.807, 1.555, 16.925], [0.284, 3.306, 16.921], [0.29, 0.668, 17.698], [2.806, 4.198, 17.702], [2.806, 6.922, 18.507], [0.285, 5.019, 18.508]]}}], "notes_on_the_results": {"notes": ["the search could add or remove atoms at the chemical potentials given, as if from a reservoir, and the interface energy includes what that gained; had the two crystals been their only source, with pure elements left over, the same cells would give 3.50 J/m², or less if those elements reacted in turn"]}, "run_times": ["structure search with the learned potential PET-MAD, 2 runs (138 to 205 atoms): 1,114 to 1,410 s each on 16 vCPUs (AMD EPYC).", "r²SCAN relaxation in our DFT code, 2 runs (138 to 205 atoms): 338 to 449 s each on 16 vCPUs (AMD EPYC).", "r²SCAN single point in our DFT code (205 atoms): 1,071 s on 16 vCPUs (AMD EPYC).", "r²SCAN single point in our DFT code (138 atoms): 98 s on 16 vCPUs (AMD EPYC)."]}